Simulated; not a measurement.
{"material": "amorphous SiO₂/largely crystalline HfO₂ with an oxide layer of 75% Gd and 25% Ca", "family": "dipole layers between amorphous silica and largely crystalline hafnia", "design": {"dopant": "Gd", "codopant": "Ca", "share": 25}, "added_cations_1e14_per_cm2": {"Ca": 1.81, "Gd": 5.44}, "method": "Learned potentials made this structure. NEP89 quenched the two films, and PET-MAD relaxed them, and then, with every mass set to 25 u, melted the middle of the stack at 5000 K, held it at 3200 K for 4.5 ps, cooled it to 1400 K in 9 ps and then to 100 K, and relaxed it. r²SCAN in VASP at 420 eV (PAW, Γ point, dipole correction) then relaxed it for up to 12 steps, towards 0.12 eV/Å. Atoms tagged 0 stayed where the potentials put them, and those tagged 2 moved as one body. A threshold shift is the vacuum step of a blank, which is the same stack with a layer of HfO₂, less this stack's. The learned potential is poor for open 4f shells, so it melted Y in place of Gd, and only the DFT relaxation tells the two apart. There Gd is trivalent, with its 4f electrons held in the core, so their levels are left out of the gap. Our DFT code has no PAW file of Eu, Gd or Yb with 4f in the core, so VASP calculated these cells. The undoped ones are our DFT code's.", "check_against_measurements": "This method missed its check: for six elements, differences between mean shifts were 0.32 V off, where 0.25 was allowed and predicting no change gives 0.44. That supports a large change's direction, and not its size. The other quantities are unchecked. No measured shift was compared for Ca. Measured with Gd alone, in other stacks: about −0.35 V from a cap of unknown dose, though +0.11 V without the gate's silicon overlayer (Caraveo-Frescas et al., Applied Physics Letters, 2012).", "limits": "There is no silicon channel, gate metal or fixed charge, and the layer was put at the interface by hand. The potentials have no explicit long-range electrostatics. PET-MAD's energies favour large dipoles more than r²SCAN's do, so it probably exaggerates differences between layers. The slab's free faces can set its gap. The melt's height is fixed by an assumed volume for each oxide, which the added thickness mostly repeats.", "note": "This is one small glass. Its step scatters from glass to glass by 0.6 to 1.2 V, depending on the layer, so only the mean of many is a prediction. A state's shares are of its weight inside VASP's PAW spheres, and another division would give other shares.", "zero_of_the_shifts": "The blank only adds HfO₂ to HfO₂, which should shift nothing, yet its vacuum step lies 0.26 ± 0.05 V from that of the stack with no layer, for an unknown cause. So the zero of these shifts is unsure by about that much, and those from the blank were mostly more negative than the measured ones.", "threshold_shift_of_all_cells_V": {"mean": -0.67, "standard_error": 0.079, "cells": 127, "mean_from_the_stack_with_no_layer": -0.409}, "r2SCAN": {"vacuum_step_hafnia_less_silica_eV": 0.086, "slab_gap_eV": 3.742, "highest_filled_state_shares": {"O": 0.92, "Si": 0.0, "Hf": 0.06, "Gd": 0.02, "Ca": 0.0}, "lowest_empty_state_shares": {"O": 0.57, "Si": 0.38, "Hf": 0.0, "Gd": 0.04, "Ca": 0.01}, "threshold_shift_V": -1.509, "largest_force_left_eV_per_angstrom": 0.25, "dopants": {"Ca": {"effective_coordination_number": 4.18, "oxygen_bond_angstrom": 2.356, "share_of_its_oxygens_on_Si": 0.8, "share_of_its_oxygens_on_Hf": 0.2}, "Gd": {"effective_coordination_number": 5.57, "oxygen_bond_angstrom": 2.311, "share_of_its_oxygens_on_Si": 0.48, "share_of_its_oxygens_on_Hf": 0.52}}, "Si_O_Si_bridges": 41, "oxygens_on_one_Si": 13, "O_O_bonds": 0}, "structure_from_the_learned_potentials": {"cell_angstrom": [10.5, 10.5, 29.0], "elements": "O O Si O O O O O O Si Si O Si Si Si O O O Si O O O Si O O O Si Si O O Si O O O Si O Si O O Si O O O O O Si O Si O Si Si O O Si Si Si O O O O O Si O O O O Si Si O O O O Hf Hf O Hf O O Hf O Hf O O Hf Hf O Hf O Hf O O O O O O Hf O O O O O Hf O Hf O O Hf Hf O O Hf O O O O O O O O O Hf O O O O Hf O O Hf Hf Hf O O Hf O Hf Hf O O O O O Hf O O O Gd O Gd Ca O Gd Ca O Gd O O O O Gd Gd O O", "tags": "1000010001111101010001000001111010010001110111011001110010010001001010101112121211112221212222111111221111212121222121221211221211112222222211221111111111111111111", "positions_angstrom": [[5.167, 4.188, 10.086], [2.27, 1.735, 8.33], [4.449, 5.534, 6.132], [8.019, 7.15, 5.14], [8.524, 3.012, 6.364], [10.355, 4.841, 10.499], [5.318, 6.712, 5.391], [0.569, 9.319, 8.58], [6.514, 10.289, 7.63], [3.409, 10.469, 10.248], [0.745, 7.2, 12.396], [5.926, 8.366, 9.692], [1.099, 9.631, 15.406], [8.241, 7.921, 13.196], [6.81, 8.898, 8.447], [0.429, 8.144, 15.264], [5.598, 1.404, 5.767], [8.328, 9.075, 9.059], [6.651, 0.181, 6.032], [6.735, 7.722, 7.337], [9.37, 0.597, 7.783], [1.392, 4.014, 16.966], [8.494, 4.187, 7.477], [1.124, 5.967, 8.255], [9.398, 8.479, 6.83], [2.342, 7.92, 7.108], [1.857, 1.486, 6.742], [9.838, 3.378, 10.076], [2.584, 9.453, 16.135], [2.279, 4.242, 9.737], [7.655, 2.132, 11.969], [7.057, 4.287, 8.177], [4.24, 3.568, 12.464], [2.818, 5.676, 6.038], [5.484, 4.293, 8.522], [2.214, 10.425, 11.28], [4.62, 2.615, 6.265], [8.17, 0.663, 5.595], [8.886, 5.684, 7.06], [5.734, 8.563, 11.315], [9.797, 8.004, 12.476], [4.703, 7.775, 12.25], [1.88, 10.378, 6.51], [0.561, 5.948, 13.49], [0.642, 2.345, 10.359], [1.168, 5.514, 9.818], [4.791, 5.529, 7.727], [2.138, 2.622, 9.681], [4.754, 10.027, 11.063], [1.972, 9.331, 7.743], [1.638, 6.504, 6.789], [7.417, 3.09, 13.267], [8.452, 0.814, 12.248], [4.82, 2.982, 11.122], [9.27, 1.555, 6.46], [6.573, 7.714, 5.718], [1.314, 6.73, 10.873], [0.367, 1.914, 6.183], [4.869, 4.063, 5.532], [8.524, 3.006, 10.86], [4.868, 2.918, 7.866], [9.285, 6.987, 6.178], [3.149, 9.836, 8.735], [6.099, 2.013, 11.342], [9.59, 3.572, 8.505], [6.321, 9.27, 5.245], [0.848, 6.58, 15.058], [9.541, 9.507, 8.086], [2.092, 7.825, 12.986], [3.066, 2.214, 5.945], [3.557, 1.939, 10.369], [0.346, 6.641, 5.787], [4.758, 5.702, 19.594], [8.581, 0.034, 19.573], [1.254, 6.705, 18.071], [3.143, 0.748, 22.323], [7.206, 8.911, 19.345], [8.393, 9.84, 21.844], [5.198, 9.486, 19.566], [6.642, 7.435, 23.858], [1.247, 7.776, 19.724], [9.848, 8.821, 19.475], [1.417, 10.28, 13.961], [8.368, 7.226, 19.673], [10.143, 5.996, 22.334], [3.139, 4.622, 23.808], [8.396, 3.331, 23.431], [4.904, 10.004, 17.661], [4.894, 8.583, 23.429], [1.4, 1.536, 18.343], [1.394, 7.112, 22.042], [4.892, 1.866, 22.038], [4.894, 7.114, 22.04], [3.141, 9.872, 23.791], [8.044, 6.37, 13.725], [4.865, 2.304, 19.727], [10.174, 1.077, 20.304], [7.237, 4.479, 15.868], [8.554, 6.35, 17.909], [10.149, 6.364, 20.2], [10.142, 7.434, 23.857], [3.143, 5.995, 22.335], [2.496, 9.03, 18.779], [1.176, 2.618, 19.959], [6.576, 1.698, 15.953], [6.47, 0.736, 20.186], [6.642, 5.998, 22.332], [2.963, 0.42, 17.689], [10.147, 2.181, 23.851], [6.231, 3.529, 18.873], [8.393, 8.586, 23.429], [4.211, 4.07, 15.104], [8.398, 4.59, 21.852], [1.397, 1.866, 22.032], [1.389, 9.837, 21.844], [6.693, 6.141, 20.238], [6.645, 9.878, 23.801], [4.867, 7.587, 18.979], [4.898, 9.838, 21.845], [10.148, 4.624, 23.809], [10.393, 5.211, 17.867], [3.143, 2.178, 23.858], [3.163, 3.293, 19.999], [9.372, 3.381, 16.826], [4.889, 4.588, 21.852], [4.892, 3.331, 23.433], [10.458, 2.587, 14.373], [6.644, 4.624, 23.803], [0.501, 2.147, 16.254], [3.34, 3.67, 16.787], [7.424, 2.881, 17.298], [2.986, 6.332, 20.287], [8.392, 7.115, 22.04], [10.145, 0.746, 22.325], [6.643, 2.184, 23.854], [1.393, 8.581, 23.429], [6.643, 0.749, 22.326], [3.146, 7.432, 23.86], [10.142, 9.876, 23.8], [8.394, 1.866, 22.038], [10.429, 3.892, 19.332], [3.715, 0.565, 19.9], [1.396, 3.33, 23.43], [1.393, 4.586, 21.849], [7.212, 8.474, 11.995], [10.151, 5.764, 15.805], [8.99, 4.255, 14.47], [4.938, 0.288, 14.155], [6.2, 9.95, 15.663], [3.698, 5.814, 13.554], [2.52, 1.795, 16.047], [3.34, 9.589, 13.118], [0.118, 0.949, 12.646], [0.164, 0.141, 16.24], [7.38, 6.676, 15.91], [4.253, 2.118, 17.807], [8.24, 1.156, 18.051], [5.487, 7.758, 15.952], [7.877, 8.745, 14.578], [3.528, 7.548, 17.108], [5.45, 2.512, 14.256], [4.117, 5.311, 17.768], [2.408, 6.357, 15.418]]}, "structure_after_r2SCAN": {"cell_angstrom": [10.5, 10.5, 29.0], "elements": "O O Si O O O O O O Si Si O Si Si Si O O O Si O O O Si O O O Si Si O O Si O O O Si O Si O O Si O O O O O Si O Si O Si Si O O Si Si Si O O O O O Si O O O O Si Si O O O O Hf Hf O Hf O O Hf O Hf O O Hf Hf O Hf O Hf O O O O O O Hf O O O O O Hf O Hf O O Hf Hf O O Hf O O O O O O O O O Hf O O O O Hf O O Hf Hf Hf O O Hf O Hf Hf O O O O O Hf O O O Gd O Gd Ca O Gd Ca O Gd O O O O Gd Gd O O", "tags": "1000010001111101010001000001111010010001110111011001110010010001001010101112121211112221212222111111221111212121222121221211221211112222222211221111111111111111111", "positions_angstrom": [[5.158, 4.203, 10.074], [2.27, 1.735, 8.33], [4.449, 5.534, 6.132], [8.019, 7.15, 5.14], [8.524, 3.012, 6.364], [10.389, 4.84, 10.487], [5.318, 6.712, 5.391], [0.569, 9.319, 8.58], [6.514, 10.289, 7.63], [3.416, 10.475, 10.241], [0.734, 7.147, 12.295], [5.879, 8.359, 9.636], [1.027, 9.498, 15.221], [8.237, 7.798, 13.027], [6.81, 8.898, 8.447], [0.36, 8.015, 15.159], [5.598, 1.404, 5.767], [8.329, 9.066, 9.054], [6.651, 0.181, 6.032], [6.735, 7.722, 7.337], [9.37, 0.597, 7.783], [1.345, 3.894, 16.772], [8.494, 4.187, 7.477], [1.124, 5.967, 8.255], [9.398, 8.479, 6.83], [2.342, 7.92, 7.108], [1.857, 1.486, 6.742], [9.868, 3.381, 10.071], [2.611, 9.346, 15.73], [2.307, 4.232, 9.719], [7.634, 1.977, 11.811], [7.057, 4.287, 8.177], [4.322, 3.45, 12.405], [2.818, 5.676, 6.038], [5.484, 4.293, 8.522], [2.194, 10.449, 11.237], [4.62, 2.615, 6.265], [8.17, 0.663, 5.595], [8.886, 5.684, 7.06], [5.684, 8.532, 11.262], [9.774, 7.923, 12.306], [4.653, 7.714, 12.16], [1.88, 10.378, 6.51], [0.496, 5.86, 13.323], [0.665, 2.343, 10.324], [1.202, 5.501, 9.799], [4.791, 5.529, 7.727], [2.165, 2.613, 9.68], [4.748, 10.005, 11.041], [1.972, 9.331, 7.743], [1.638, 6.504, 6.789], [7.36, 2.875, 13.13], [8.398, 0.625, 11.99], [4.876, 2.918, 11.04], [9.27, 1.555, 6.46], [6.573, 7.714, 5.718], [1.363, 6.747, 10.786], [0.367, 1.914, 6.183], [4.869, 4.063, 5.532], [8.602, 2.974, 10.891], [4.868, 2.918, 7.866], [9.285, 6.987, 6.178], [3.149, 9.836, 8.735], [6.156, 1.94, 11.032], [9.59, 3.572, 8.505], [6.321, 9.27, 5.245], [0.799, 6.461, 14.897], [9.541, 9.507, 8.086], [2.058, 7.74, 12.952], [3.066, 2.214, 5.945], [3.586, 1.91, 10.318], [0.346, 6.641, 5.787], [4.78, 5.605, 19.31], [8.628, -0.096, 19.268], [1.244, 6.579, 17.797], [3.164, 0.621, 21.969], [7.237, 8.803, 18.94], [8.413, 9.713, 21.49], [5.255, 9.391, 19.26], [6.662, 7.308, 23.503], [1.235, 7.674, 19.42], [9.861, 8.688, 19.188], [1.219, 10.15, 13.768], [8.37, 7.129, 19.382], [10.163, 5.869, 21.98], [3.159, 4.495, 23.454], [8.417, 3.204, 23.076], [4.847, 9.852, 17.371], [4.915, 8.456, 23.074], [1.476, 1.491, 18.069], [1.415, 6.985, 21.688], [4.912, 1.74, 21.683], [4.914, 6.987, 21.685], [3.161, 9.745, 23.437], [8.017, 6.231, 13.486], [4.854, 2.19, 19.414], [10.212, 0.948, 19.972], [7.128, 4.276, 15.604], [8.51, 6.181, 17.664], [10.158, 6.229, 19.848], [10.162, 7.307, 23.503], [3.164, 5.868, 21.98], [2.394, 8.949, 18.41], [1.183, 2.538, 19.673], [6.628, 1.526, 15.853], [6.5, 0.612, 19.849], [6.663, 5.871, 21.977], [2.935, 0.3, 17.377], [10.167, 2.054, 23.497], [6.224, 3.424, 18.628], [8.414, 8.459, 23.075], [4.137, 4.038, 14.985], [8.418, 4.463, 21.497], [1.418, 1.739, 21.678], [1.409, 9.71, 21.49], [6.714, 6.048, 19.915], [6.666, 9.751, 23.446], [4.865, 7.507, 18.739], [4.919, 9.712, 21.491], [10.168, 4.497, 23.454], [10.367, 5.116, 17.668], [3.164, 2.051, 23.503], [3.178, 3.225, 19.617], [9.357, 3.292, 16.534], [4.909, 4.461, 21.498], [4.913, 3.204, 23.078], [10.452, 2.43, 14.153], [6.664, 4.498, 23.448], [0.497, 2.046, 16.036], [3.286, 3.575, 16.638], [7.463, 2.776, 17.095], [2.993, 6.229, 19.957], [8.412, 6.988, 21.686], [10.165, 0.62, 21.97], [6.663, 2.057, 23.499], [1.414, 8.454, 23.074], [6.663, 0.622, 21.971], [3.166, 7.305, 23.506], [10.163, 9.749, 23.445], [8.415, 1.739, 21.683], [10.364, 3.73, 19.067], [3.73, 0.441, 19.593], [1.416, 3.203, 23.076], [1.414, 4.459, 21.495], [7.176, 8.383, 11.888], [10.11, 5.627, 15.623], [8.984, 4.105, 14.243], [4.976, 0.222, 14.027], [6.248, 9.82, 15.482], [3.778, 5.82, 13.482], [2.502, 1.716, 15.76], [3.274, 9.547, 13.159], [0.069, 0.822, 12.401], [0.255, 0.032, 16.171], [7.325, 6.518, 15.685], [4.266, 1.973, 17.499], [8.342, 1.087, 17.806], [5.402, 7.575, 15.6], [7.906, 8.574, 14.434], [3.491, 7.443, 16.864], [5.449, 2.459, 14.25], [4.131, 5.218, 17.516], [2.352, 6.222, 15.238]]}, "run_times": ["melt and quench of 2 cells with the learned potential PET-MAD, 64 runs (163 atoms): 2,271 to 5,568 s each on 4 vCPUs (AMD EPYC, Intel Xeon).", "r²SCAN relaxation in VASP, 127 runs (163 atoms): 936 to 10,244 s each on 16 vCPUs (AMD EPYC, Intel Xeon).", "HSE06 single point in VASP, 4 runs (163 atoms): 1,462 to 2,427 s each on 16 vCPUs (AMD EPYC, Intel Xeon)."]}